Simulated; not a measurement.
{"series": "Wet etching by water, with 1 further water molecule: Si(OH)₃ bound to N", "what_changes": "the group that leaves", "about": "These values are gathered from the members' own records, and the series may have further members that aren't given here. A pair of members is compared in the methods that have both. The methods disagree on it if two put it in opposite orders, each by more than any stated margin, and it's otherwise too close to tell if one is within that margin. Signs are counted likewise. A percentage is null where the mean size is within the margin. Agreement between methods doesn't show that they're right.", "quantities": [{"quantity": "the free-energy barrier at 25 °C, in kJ/mol, as the largest rise from the separate reactants, their complex or an intermediate", "methods_and_checks": ["Each cluster is a free molecule, whose name gives the bond that breaks after a dash, or as atoms 1 and 2 of its SMILES, and one step's rate isn't a film's etch rate. The functionals' values are def2-TZVPD single points by PySCF 2.15.1, in SMD water unless another continuum is named, on B3LYP-D4's structures, which a learned potential proposed, and with B3LYP-D4's vibrations. Any CCSD(T) is Psi4 1.11's DLPNO, with MP2's correction to the basis limit and ωB97M-V's solvation. The separate reactants are the cluster alone, and the etchant with its waters, each at 1 mol/L but for water, which is pure. Every method's barrier is along the path whose top is the lowest found by ωB97M-V, though it may start from a minimum beside that path, and every method's highest free energy is on that same path, which needn't be the lowest by the other methods. These calculations missed their check against measurements. ωB97M-V's barriers are 13 kJ/mol (17%) off on average for molecules in water, and order 49 of 53 clearly different pairs rightly, but its differences are about as far off as the measured ones are large. Against films' etch rates it's 27 kJ/mol (30%) off for Si, Ge and their compounds, and 44 (54%) too low for metals' oxides. It orders only 24 of 35 clear pairs of films rightly, and wrongly makes nitride faster than silica in dilute HF, and Ge slower than Si in H₂O₂."], "members": [{"member": "Si(OH)₃–NH₂", "note": "Associative.", "ωB97M-V": 67.7, "PBE0-D3(BJ)": 59.2, "r²SCAN-D4": 47.7, "LC-ωPBE-D3(BJ)": 64.4, "CCSD(T)": 76.0, "ωB97M-V in C-PCM": 72.3}, {"member": "Si(OH)₃–NHSiH₃", "note": "Associative.", "ωB97M-V": 98.7, "PBE0-D3(BJ)": 91.6, "r²SCAN-D4": 80.8, "LC-ωPBE-D3(BJ)": 95.8, "CCSD(T)": 109.0, "ωB97M-V in C-PCM": 102.5}], "agreement": {"margin": 4.0, "all methods": {"on_each_member's_sign": {"agree": 2, "disagree": 0}, "on_each_pair's_order": {"agree": 1, "disagree": 0}}, "PBE0-D3(BJ) against ωB97M-V": {"on_each_member's_sign": {"agree": 2, "disagree": 0}, "on_each_pair's_order": {"agree": 1, "disagree": 0}, "mean_difference": -7.8, "mean_absolute_difference_as_percent_of_the_mean_size": 9.4, "mean_absolute_difference_in_changes_between_members_as_percent_of_their_mean_size": 4.5}, "r²SCAN-D4 against ωB97M-V": {"on_each_member's_sign": {"agree": 2, "disagree": 0}, "on_each_pair's_order": {"agree": 1, "disagree": 0}, "mean_difference": -19.0, "mean_absolute_difference_as_percent_of_the_mean_size": 22.8, "mean_absolute_difference_in_changes_between_members_as_percent_of_their_mean_size": 6.8}, "LC-ωPBE-D3(BJ) against ωB97M-V": {"on_each_member's_sign": {"agree": 2, "disagree": 0}, "on_each_pair's_order": {"agree": 1, "disagree": 0}, "mean_difference": -3.1, "mean_absolute_difference_as_percent_of_the_mean_size": 3.7, "mean_absolute_difference_in_changes_between_members_as_percent_of_their_mean_size": 1.3}, "CCSD(T) against ωB97M-V": {"on_each_member's_sign": {"agree": 2, "disagree": 0}, "on_each_pair's_order": {"agree": 1, "disagree": 0}, "mean_difference": 9.3, "mean_absolute_difference_as_percent_of_the_mean_size": 11.2, "mean_absolute_difference_in_changes_between_members_as_percent_of_their_mean_size": 6.5}, "ωB97M-V in C-PCM against ωB97M-V": {"on_each_member's_sign": {"agree": 2, "disagree": 0}, "on_each_pair's_order": {"agree": 1, "disagree": 0}, "mean_difference": 4.2, "mean_absolute_difference_as_percent_of_the_mean_size": 5.0, "mean_absolute_difference_in_changes_between_members_as_percent_of_their_mean_size": 2.6}}}, {"quantity": "the path's highest free energy above the separate reactants at 25 °C, in kJ/mol", "methods_and_checks": ["Each cluster is a free molecule, whose name gives the bond that breaks after a dash, or as atoms 1 and 2 of its SMILES, and one step's rate isn't a film's etch rate. The functionals' values are def2-TZVPD single points by PySCF 2.15.1, in SMD water unless another continuum is named, on B3LYP-D4's structures, which a learned potential proposed, and with B3LYP-D4's vibrations. Any CCSD(T) is Psi4 1.11's DLPNO, with MP2's correction to the basis limit and ωB97M-V's solvation. The separate reactants are the cluster alone, and the etchant with its waters, each at 1 mol/L but for water, which is pure. Every method's barrier is along the path whose top is the lowest found by ωB97M-V, though it may start from a minimum beside that path, and every method's highest free energy is on that same path, which needn't be the lowest by the other methods. These calculations missed their check against measurements. ωB97M-V's barriers are 13 kJ/mol (17%) off on average for molecules in water, and order 49 of 53 clearly different pairs rightly, but its differences are about as far off as the measured ones are large. Against films' etch rates it's 27 kJ/mol (30%) off for Si, Ge and their compounds, and 44 (54%) too low for metals' oxides. It orders only 24 of 35 clear pairs of films rightly, and wrongly makes nitride faster than silica in dilute HF, and Ge slower than Si in H₂O₂."], "members": [{"member": "Si(OH)₃–NH₂", "ωB97M-V": 67.7, "PBE0-D3(BJ)": 59.2, "r²SCAN-D4": 47.7, "LC-ωPBE-D3(BJ)": 64.4, "CCSD(T)": 76.0, "ωB97M-V in C-PCM": 72.3}, {"member": "Si(OH)₃–NHSiH₃", "ωB97M-V": 98.7, "PBE0-D3(BJ)": 91.6, "r²SCAN-D4": 80.8, "LC-ωPBE-D3(BJ)": 95.8, "CCSD(T)": 109.0, "ωB97M-V in C-PCM": 102.5}], "agreement": {"margin": 4.0, "all methods": {"on_each_member's_sign": {"agree": 2, "disagree": 0}, "on_each_pair's_order": {"agree": 1, "disagree": 0}}, "PBE0-D3(BJ) against ωB97M-V": {"on_each_member's_sign": {"agree": 2, "disagree": 0}, "on_each_pair's_order": {"agree": 1, "disagree": 0}, "mean_difference": -7.8, "mean_absolute_difference_as_percent_of_the_mean_size": 9.4, "mean_absolute_difference_in_changes_between_members_as_percent_of_their_mean_size": 4.5}, "r²SCAN-D4 against ωB97M-V": {"on_each_member's_sign": {"agree": 2, "disagree": 0}, "on_each_pair's_order": {"agree": 1, "disagree": 0}, "mean_difference": -19.0, "mean_absolute_difference_as_percent_of_the_mean_size": 22.8, "mean_absolute_difference_in_changes_between_members_as_percent_of_their_mean_size": 6.8}, "LC-ωPBE-D3(BJ) against ωB97M-V": {"on_each_member's_sign": {"agree": 2, "disagree": 0}, "on_each_pair's_order": {"agree": 1, "disagree": 0}, "mean_difference": -3.1, "mean_absolute_difference_as_percent_of_the_mean_size": 3.7, "mean_absolute_difference_in_changes_between_members_as_percent_of_their_mean_size": 1.3}, "CCSD(T) against ωB97M-V": {"on_each_member's_sign": {"agree": 2, "disagree": 0}, "on_each_pair's_order": {"agree": 1, "disagree": 0}, "mean_difference": 9.3, "mean_absolute_difference_as_percent_of_the_mean_size": 11.2, "mean_absolute_difference_in_changes_between_members_as_percent_of_their_mean_size": 6.5}, "ωB97M-V in C-PCM against ωB97M-V": {"on_each_member's_sign": {"agree": 2, "disagree": 0}, "on_each_pair's_order": {"agree": 1, "disagree": 0}, "mean_difference": 4.2, "mean_absolute_difference_as_percent_of_the_mean_size": 5.0, "mean_absolute_difference_in_changes_between_members_as_percent_of_their_mean_size": 2.6}}}, {"quantity": "the free energy of the whole reaction with the neutral reagent, between separate molecules with no explicit water at 25 °C, in kJ/mol", "methods_and_checks": ["Each cluster is a free molecule, whose name gives the bond that breaks after a dash, or as atoms 1 and 2 of its SMILES, and one step's rate isn't a film's etch rate. The functionals' values are def2-TZVPD single points by PySCF 2.15.1, in SMD water unless another continuum is named, on B3LYP-D4's structures, which a learned potential proposed, and with B3LYP-D4's vibrations. Any CCSD(T) is Psi4 1.11's DLPNO, with MP2's correction to the basis limit and ωB97M-V's solvation. The separate reactants are the cluster alone, and the etchant with its waters, each at 1 mol/L but for water, which is pure.", "Against eight measured equilibria, ωB97M-V's net reactions are 28 kJ/mol (109%) too favourable for the four in which HF replaces a borate's OH, and 6 (47%) off on average for the rest."], "members": [{"member": "Si(OH)₃–NH₂", "ωB97M-V": -44.4, "PBE0-D3(BJ)": -42.2, "r²SCAN-D4": -47.3, "LC-ωPBE-D3(BJ)": -41.1, "CCSD(T)": -44.9, "ωB97M-V in C-PCM": -50.0}, {"member": "Si(OH)₃–NHSiH₃", "ωB97M-V": -37.4, "PBE0-D3(BJ)": -35.2, "r²SCAN-D4": -40.4, "LC-ωPBE-D3(BJ)": -33.6, "CCSD(T)": -36.3, "ωB97M-V in C-PCM": -41.5}], "agreement": {"margin": 4.0, "all methods": {"on_each_member's_sign": {"agree": 2, "disagree": 0}, "on_each_pair's_order": {"agree": 1, "disagree": 0}}, "PBE0-D3(BJ) against ωB97M-V": {"on_each_member's_sign": {"agree": 2, "disagree": 0}, "on_each_pair's_order": {"agree": 1, "disagree": 0}, "mean_difference": 2.2, "mean_absolute_difference_as_percent_of_the_mean_size": 5.4, "mean_absolute_difference_in_changes_between_members_as_percent_of_their_mean_size": 0.0}, "r²SCAN-D4 against ωB97M-V": {"on_each_member's_sign": {"agree": 2, "disagree": 0}, "on_each_pair's_order": {"agree": 1, "disagree": 0}, "mean_difference": -2.95, "mean_absolute_difference_as_percent_of_the_mean_size": 7.2, "mean_absolute_difference_in_changes_between_members_as_percent_of_their_mean_size": 1.4}, "LC-ωPBE-D3(BJ) against ωB97M-V": {"on_each_member's_sign": {"agree": 2, "disagree": 0}, "on_each_pair's_order": {"agree": 1, "disagree": 0}, "mean_difference": 3.55, "mean_absolute_difference_as_percent_of_the_mean_size": 8.7, "mean_absolute_difference_in_changes_between_members_as_percent_of_their_mean_size": 7.1}, "CCSD(T) against ωB97M-V": {"on_each_member's_sign": {"agree": 2, "disagree": 0}, "on_each_pair's_order": {"agree": 1, "disagree": 0}, "mean_difference": 0.3, "mean_absolute_difference_as_percent_of_the_mean_size": 2.0, "mean_absolute_difference_in_changes_between_members_as_percent_of_their_mean_size": 22.9}, "ωB97M-V in C-PCM against ωB97M-V": {"on_each_member's_sign": {"agree": 2, "disagree": 0}, "on_each_pair's_order": {"agree": 1, "disagree": 0}, "mean_difference": -4.85, "mean_absolute_difference_as_percent_of_the_mean_size": 11.9, "mean_absolute_difference_in_changes_between_members_as_percent_of_their_mean_size": 21.4}}}]}